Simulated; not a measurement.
{"formula": "BaCaAu2Sn2", "space_group": "P-3m1", "property": "Mössbauer parameters", "of": {"nucleus": "197Au"}, "method": {"name": "r²SCAN", "program": "dft", "known_error": "Those of linear gold(I) were 11 to 38% too small, and those of square-planar gold(III) up to 1.9 mm/s off, most of all where the measured one is near zero."}, "notes": ["Spin–orbit coupling is left out, which can move the gradients at and beside Au and Sn. In our tests it moved some heavy elements' by next to nothing, and Bi's in Bi₂Se₃ by over half.", "The line was fitted to shifts from −1.47 to +2.45 mm/s, so one outside that range may be further off."], "values": {"sites": {"Au": {"isomer_shift_mm_per_s": null, "quadrupole_splitting_mm_per_s": 2.25, "Vzz_1e21_V_per_m2": 21.2, "asymmetry": 0, "Vzz_axis": "along c"}}}, "structure": {"cell": {"a": 4.835, "c": 8.053}, "sites": [["Ba", "1a", 0, 0, 0], ["Ca", "1b", 0, 0, 0.5], ["Au", "2d", "1/3", "2/3", 0.3151], ["Sn", "2d", "1/3", "2/3", 0.7041]], "relaxed_in": "r²SCAN", "starting_structure": "a calculated one from the Alexandria database"}, "ground_state": {"method": "r²SCAN", "program": "dft", "energy_above_hull_meV_per_atom": 8, "magnetic_order": "none"}, "notes_on_the_results": {"notes": ["The parameters are for atoms at rest. Velocities are for the γ ray of 77.3 keV. The splitting has the sign of eQVzz, for the ground level's tabulated quadrupole moment Q of +547 mb (Stone, IAEA, INDC(NDS)-0833, 2021).", "At Au the isomer shift comes out as +3.49 mm/s.", "By Löwdin's projections in the DFT code, Au's d orbitals hold 9.63 electrons, and dxy + dx²−y² − (dxz + dyz)/2 − dz² is −0.03, with z along the axis of Vzz. These counts move charge from anions to cations, so they compare only between sites with like neighbours, and to about 0.03 electron. A positive imbalance makes Vzz more positive, but uneven p orbitals, which aren't counted, often outweigh it.", "The isomer shift is against a source in Pt, from the density at the nucleus by a straight line that is fitted to the measured shifts of 12 sites. It misses those by nearly a fifth of their range, so the shift isn't given as a value."]}, "run_times": {"this_property": ["r²SCAN single point with electric field gradients (6 atoms, 2,890 k-points): 68 s on 4 vCPUs (Intel Xeon).", "r²SCAN single point with electric field gradients on a coarser k-mesh as a check (6 atoms, 1,352 k-points): 24 s on 4 vCPUs (Intel Xeon).", "r²SCAN single point (6 atoms, 600 k-points): 20 s on 4 vCPUs (AMD EPYC).", "Together these used 7.5 vCPU-minutes."]}}